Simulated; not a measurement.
{"material": "amorphous Hf₆₇Si₂₇Al₆ oxide", "family": "amorphous high-κ oxides", "design": {"base": "Hf", "second": "Si", "second_percent": 27, "third": "Al", "third_percent": 6, "fourth": null, "fourth_percent": 0, "nitrogen": 0}, "nominal_atomic_percent": {"Al": 2.02, "Hf": 22.56, "O": 66.33, "Si": 9.09}, "method": "One cell of this glass, which learned potentials quenched from the melt and DFT then relaxed. One cell's values scatter about the glass's. Springs kept the hot anions from pairing. So fast a quench leaves more disorder than a real glass has, and the composition may really crystallise or unmix. VASP then calculated the cells in r²SCAN+rVV10 at one k-point, without spin. A cell counts as relaxed if no force is over 0.15 eV/Å. A learned potential proposes how the ions follow a strain or a field, and directions in which it slides are pinned. That can leave one cell's modulus a fifth too high. The moduli are Voigt's averages, an upper bound. Neighbours are counted within 1.32 times the cation's usual distance to its three nearest anions, and their means are over the cations. The mean bond length averages each kind of bond's median. The formation energy is from the elements' crystals and molecules, whose runs had their own cutoff and k-meshes, with no correction. The electrons' responses are plain r²SCAN's. The spectrum is of independent electrons on a finer mesh, with the empty bands raised by HSE06's shift. Tauc's line is fitted where α is 30,000 to 200,000 per cm, and no gap is given where it ends well below the cells' lowest transitions. The index is at 633 nm, from ε∞ in a finite field, with that spectrum's dispersion.", "check_against_measurements": {"summary": "Against measurements on dense films and bulk glasses of oxides and oxynitrides, this method's mean error, and its root-mean-square error in a change, were: density 1% low and 5% (45 cases); Young's modulus 18% low and 21% (29 cases); index 1% high and 3% (34 cases); dielectric constant κ 3% low and 37% (76 cases); Tauc gap 13% low and 23% (31 cases, and 1 with no value). Over amorphous materials of all sorts, they were 1% high and 2% for 50 bond lengths, and 1% high and 13% for 53 coordination numbers. No formation energy or thermal conductivity was compared.", "properties": {"density": {"bar": "met", "least_change_taken_as_resolved": "12%"}, "Young's modulus": {"bar": "missed, with an error in a change of 21% (23% among films), against a bar of 11% and 64% for predicting no change", "least_change_taken_as_resolved": "26%"}, "refractive index": {"bar": "missed, with an error in a change of 4.1% among films, against a bar of 3.5% and 19% for predicting no change", "least_change_taken_as_resolved": "7%"}, "dielectric constant κ": {"bar": "missed, with an error in a change of 37% (45% among films), against a bar of 15% and 90% for predicting no change", "least_change_taken_as_resolved": "57%"}, "Tauc gap": {"bar": "missed, with an error in a change of 23%, against a bar of 9% and 39% for predicting no change", "least_change_taken_as_resolved": "26%"}, "mean bond length": {"bar": "missed, with an error in a change of 2.7% among films, against a bar of 2% and 22% for predicting no change", "least_change_taken_as_resolved": "4%"}, "mean coordination number": {"bar": "missed, with an error in a change of 13% (15% among films), against a bar of 10% and 69% for predicting no change", "least_change_taken_as_resolved": "17%"}}}, "atoms_in_the_cell": {"Al": 2, "Hf": 22, "O": 65, "Si": 9}, "density_g_per_cm3": 7.578, "youngs_modulus_gpa": 150.262, "mean_coordination": 5.879, "mean_bond_length_angstrom": 2.013, "formation_energy_ev_per_atom": -3.469, "static_dielectric_constant": 15.034, "refractive_index": 1.961, "tauc_gap_ev": 5.61, "bulk_modulus_gpa": 127.348, "shear_modulus_gpa": 57.645, "electronic_dielectric_constant": 3.75, "hse06_gap_between_levels_at_gamma_ev": 5.214, "failures": [], "structure_from_the_learned_potential": {"cubic_cell_side_angstrom": 10.611, "positions_angstrom": {"Al": [[1.854, 7.766, 10.006], [0.596, 1.71, 0.707]], "Hf": [[2.641, 3.028, 5.777], [7.153, 6.361, 9.095], [0.393, 6.064, 4.932], [3.715, 7.638, 4.675], [8.126, 8.628, 4.4], [10.44, 3.419, 3.223], [7.28, 3.737, 0.451], [1.017, 5.29, 8.261], [8.378, 3.681, 7.739], [10.074, 8.281, 7.19], [9.565, 8.485, 10.491], [8.135, 0.55, 2.194], [5.704, 4.609, 5.967], [4.446, 1.388, 0.857], [5.554, 1.447, 7.994], [8.604, 0.889, 9.408], [6.524, 7.505, 1.725], [8.285, 1.19, 5.627], [6.681, 9.017, 7.198], [3.018, 10.411, 6.704], [5.248, 10.141, 3.325], [4.697, 4.506, 2.809]], "O": [[7.247, 0.223, 7.991], [8.16, 7.829, 8.111], [7.855, 6.814, 3.259], [7.274, 9.24, 2.551], [8.986, 1.991, 3.865], [0.902, 4.41, 10.06], [9.55, 7.504, 5.29], [5.017, 8.13, 3.039], [6.125, 0.835, 1.927], [6.432, 8.32, 5.407], [3.416, 6.093, 3.133], [7.185, 5.289, 7.222], [3.877, 9.743, 4.766], [2.054, 1.032, 5.247], [9.759, 9.786, 8.765], [3.992, 1.656, 6.694], [6.904, 0.229, 4.421], [1.105, 4.049, 4.856], [8.317, 10.095, 0.266], [4.732, 2.434, 9.645], [6.532, 4.627, 4.055], [3.345, 8.272, 6.758], [10.031, 4.599, 7.36], [3.555, 8.712, 9.441], [9.243, 1.84, 7.31], [2.356, 2.193, 0.435], [0.968, 9.639, 7.271], [4.626, 6.166, 5.668], [5.335, 3.185, 1.426], [5.845, 4.913, 9.836], [10.348, 0.455, 1.604], [5.897, 5.651, 1.735], [0.659, 5.6, 2.831], [0.088, 1.197, 9.664], [10.373, 8.445, 1.703], [0.761, 6.759, 6.812], [2.11, 6.988, 0.936], [2.306, 0.547, 8.47], [5.462, 7.382, 8.127], [0.157, 7.25, 9.279], [3.727, 1.085, 2.983], [7.263, 2.505, 9.099], [2.655, 4.44, 1.659], [8.209, 1.971, 0.689], [1.332, 2.038, 3.082], [5.232, 0.191, 9.879], [9.229, 4.859, 4.389], [8.597, 9.702, 6.172], [1.78, 7.399, 4.472], [1.142, 9.412, 10.143], [2.213, 4.052, 7.331], [4.048, 9.937, 1.22], [8.34, 4.758, 9.597], [1.591, 10.004, 3.129], [8.054, 7.149, 0.217], [9.51, 9.981, 3.616], [3.321, 4.488, 9.864], [8.274, 4.361, 2.09], [4.197, 3.685, 4.678], [4.884, 3.852, 7.644], [2.693, 6.664, 8.735], [6.932, 2.601, 6.35], [10.554, 3.171, 1.322], [5.753, 8.214, 0.015], [4.988, 10.13, 7.375]], "Si": [[4.677, 9.383, 10.446], [2.225, 0.826, 3.614], [2.182, 3.835, 0.195], [3.842, 7.646, 8.149], [7.954, 5.195, 3.443], [4.666, 3.999, 9.22], [0.109, 9.778, 2.534], [2.087, 5.964, 2.156], [0.865, 10.45, 8.852]]}}, "structure_relaxed_by_dft": {"cubic_cell_side_angstrom": 10.494, "positions_angstrom": {"Al": [[1.872, 7.804, 10.005], [0.779, 1.414, 0.878]], "Hf": [[2.717, 3.061, 5.774], [6.847, 6.402, 9.114], [0.508, 5.677, 5.243], [3.621, 7.521, 4.573], [8.214, 8.381, 4.393], [10.355, 3.349, 3.077], [7.154, 3.703, 0.497], [1.062, 5.402, 8.318], [8.267, 3.755, 7.72], [9.949, 8.225, 7.211], [9.423, 8.459, 10.478], [8.049, 0.568, 2.242], [5.676, 4.543, 5.873], [4.365, 1.374, 0.79], [5.513, 1.425, 7.893], [8.538, 0.942, 9.363], [6.494, 7.395, 1.769], [8.23, 1.182, 5.632], [6.641, 8.956, 7.068], [2.954, 10.302, 6.589], [5.254, 10.031, 3.346], [4.691, 4.432, 2.716]], "O": [[7.235, 0.306, 7.796], [8.013, 7.771, 8.117], [7.808, 6.642, 3.257], [7.271, 9.103, 2.607], [8.905, 1.918, 3.778], [0.748, 4.952, 10.221], [9.459, 7.204, 5.396], [4.96, 8.022, 2.96], [6.09, 0.808, 1.93], [6.41, 8.311, 5.249], [3.438, 5.981, 3.044], [6.991, 5.276, 7.206], [3.777, 9.635, 4.682], [2.024, 1.059, 5.135], [9.669, 9.754, 8.736], [3.996, 1.618, 6.544], [6.791, 0.373, 4.458], [1.068, 3.595, 4.662], [8.075, 9.999, 0.228], [4.612, 2.455, 9.448], [6.514, 4.459, 3.96], [3.232, 8.161, 6.641], [9.923, 4.718, 7.311], [3.516, 8.742, 9.265], [9.185, 1.937, 7.288], [2.416, 2.071, 0.447], [0.97, 9.614, 7.225], [4.703, 6.143, 5.462], [5.312, 3.09, 1.368], [5.343, 4.974, 9.583], [10.162, 0.183, 1.519], [6.068, 5.448, 1.594], [0.718, 5.336, 2.823], [0.124, 1.268, 9.636], [10.181, 8.166, 1.824], [0.836, 6.859, 6.907], [2.127, 7.09, 1.068], [2.295, 0.715, 8.325], [5.383, 7.386, 7.939], [0.195, 7.335, 9.237], [3.709, 1.061, 2.923], [7.158, 2.525, 9.084], [2.742, 4.445, 1.414], [8.244, 2.003, 0.766], [1.189, 1.698, 2.783], [5.3, 0.187, 9.745], [9.186, 4.66, 4.446], [8.565, 9.57, 6.121], [1.727, 7.063, 4.495], [1.216, 9.472, 10.124], [1.997, 4.688, 6.633], [4.059, 9.799, 1.174], [8.067, 4.805, 9.552], [1.647, 9.716, 3.096], [7.964, 7.12, 0.28], [9.511, 9.833, 3.736], [2.642, 4.002, 9.266], [8.405, 4.227, 2.091], [4.148, 3.618, 4.532], [4.421, 3.915, 7.343], [2.775, 6.597, 8.801], [6.846, 2.651, 6.363], [0.33, 3.119, 1.078], [5.663, 7.98, 10.458], [4.933, 10.012, 7.273]], "Si": [[4.695, 9.266, 10.29], [2.229, 0.709, 3.545], [1.736, 3.735, 0.259], [3.779, 7.613, 8.035], [7.97, 5.031, 3.439], [4.239, 3.966, 8.96], [0.127, 9.507, 2.592], [2.071, 5.873, 2.1], [0.889, 10.452, 8.782]]}}, "run_times": ["melt and quench on the learned potential PET-MAD-S 1.6 (with VASP's single points, to correct its pressure), 4 runs (98 to 101 atoms): 3,080 to 4,424 s each on 4 vCPUs (Intel Xeon).", "r²SCAN+rVV10 relaxation in VASP, 6 runs (98 to 101 atoms): 275 to 1,483 s each on 16 vCPUs (AMD EPYC, Intel Xeon).", "r²SCAN response to a field in VASP, 4 runs (98 to 101 atoms): 841 to 1,504 s each on 16 vCPUs (AMD EPYC, Intel Xeon).", "r²SCAN+rVV10 force constants in VASP, 4 runs (98 to 101 atoms): 546 to 656 s each on 16 vCPUs (AMD EPYC, Intel Xeon).", "r²SCAN+rVV10 elastic constants in VASP, 4 runs (98 to 101 atoms): 873 to 1,288 s each on 16 vCPUs (AMD EPYC, Intel Xeon).", "HSE06 levels in VASP, 4 runs (98 to 101 atoms): 173 to 236 s each on 16 vCPUs (AMD EPYC).", "r²SCAN optical spectrum in VASP, 4 runs (98 to 101 atoms): 525 to 817 s each on 16 vCPUs (AMD EPYC).", "r²SCAN+rVV10 elastic constants in VASP, with no result, 2 runs: 893 to 1,303 s each on 16 vCPUs (AMD EPYC).", "melt and quench on the learned potential PET-MAD-S 1.6, 2 runs (98 to 101 atoms): 4,738 to 5,020 s each on 4 vCPUs (Intel Xeon)."]}